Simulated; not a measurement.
{"formula": "CrPt9Ga2", "space_group": "P4/mmm", "property": "magnetic ground state among collinear orders", "method": {"name": "r²SCAN", "program": "dft", "known_error": "On metals of V to Ni other than oxides and halides in our tests, it told rightly whether a magnet has a net moment or is an antiferromagnet in 82 of 96, made strong magnets' net moments 14% too large on average, and gave moments to 13 of 22 that have no magnetic order. Its competing phases and elements may have used any of our builds. Put on one zero, their energies agreed within 0.13 meV per atom in nine of ten, but about one magnetic run in fifty ended in another state."}, "notes": ["The moments are spins alone, and a site's is that within a sphere whose radius is about 0.4 of its atom's shortest bond.", "A label such as Pt1 counts that element's sites, in the structure's order.", "The values with spin–orbit coupling rest on a further run, with no atom moved and the spins started along c. All the others leave it out.", "The polarisation is averaged over about 0.1 eV.", "Moments that are too large can reverse the polarisation's sign, as they do in iron.", "r²SCAN puts the magnetic metals Cr, Fe and Co too low in energy beside many of their compounds, so one that has been made can seem unstable, most of all where that element is among its competing phases.", "In our tests r²SCAN made most magnetic metals' net moments too large, a few by over half. A weak moment can be several times too large, and even a large one may not be real."], "caution": "Some of these results are doubtful; see the notes after them.", "values": {"magnetic_order": "ferromagnetic", "kind_of_order_is_decided_in_this_method": false, "net_moment_μB_per_formula_unit": 2.75, "magnetisation_T": 0.18, "site_moments_μB": {"Cr": 3.05, "Pt1": 0.04, "Pt2": -0.05, "Pt3": -0.06, "Pt4": -0.04}, "spin_polarisation_at_fermi_level_percent": 34, "with_spin_orbit": {"sizes_of_spin_moments_μB": {"Cr": 3.06}, "net_spin_moment_μB_per_formula_unit": 2.86}, "without_it_on_the_same_k_points": {"sizes_of_spin_moments_μB": {"Cr": 3.08}, "net_spin_moment_μB_per_formula_unit": 2.96}, "list_of_orders": [{"order": "spins opposed in none of the Cr–Cr pairs at 3.91 Å and all at 11.70 Å", "energy_meV_per_magnetic_atom": -1.6}, {"order": "parallel spins", "energy_meV_per_magnetic_atom": 0}, {"order": "spins opposed in 1/4 of the Cr–Cr pairs at 3.91 Å and none at 11.70 Å", "energy_meV_per_magnetic_atom": 23}, {"order": "spins opposed in half of the Cr–Cr pairs at 3.91 Å and all at 11.70 Å", "energy_meV_per_magnetic_atom": 66}, {"order": "spins opposed in all of the Cr–Cr pairs at 3.91 Å and none at 11.70 Å", "energy_meV_per_magnetic_atom": 69}]}, "structure": {"cell": {"a": 3.912, "c": 11.678}, "sites": [["Cr", "1a", 0, 0, 0], ["Pt", "1c", 0.5, 0.5, 0], ["Pt", "2e", 0, 0.5, 0.5], ["Pt", "2h", 0.5, 0.5, 0.3328], ["Pt", "4i", 0, 0.5, 0.1654], ["Ga", "2g", 0, 0, 0.3344]], "relaxed_in": "r²SCAN", "starting_structure": "a calculated one from the Alexandria database"}, "ground_state": {"method": "r²SCAN", "program": "dft", "energy_above_hull_meV_per_atom": 20}, "notes_on_the_results": {"notes": ["By their coarse meshes of k-points, the list's energies can be several meV off.", "The magnetic order is undecided, since the lowest states are too close to rank with confidence. One of them has opposed spins and no net moment, and the values are for another.", "This is the lowest state found from seven collinear starts. The list's distances and energies, per Cr, are from rougher runs with fewer k-points, on the structure relaxed from parallel spins. With the two compared states relaxed and with the full k-points, the best other state lies 0.8 meV per Cr higher. The list leaves out further states, from +69 up."]}}